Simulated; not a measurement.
{"formula": "Na2Mn2(C2O4)(SO3)2·2H2O", "space_group": "C2/c", "property": "effective masses", "method": {"name": "r²SCAN+U+rVV10 without spin–orbit coupling or phonons, as the bare bands' conductivity masses, averaged over each edge's carriers at 300 K", "program": "The DFT code and BoltzTraP2 26.3.1"}, "notes": ["A carrier's mass is the harmonic mean over directions.", "The distance to the next band is the least at one k-point, among the states within 0.1 eV of the edge.", "The masses are averaged over magnetic domains.", "The moments are held in their order, which a real crystal may have lost at 300 K. Another order, even of nearly the same energy, can halve or double a heavy mass.", "Values are capped at 50 mₑ. A heavier mass is only rough, and the interpolation's noise can make it far too light.", "These masses can depend strongly on the U, and with the same U two codes differed by a quarter in one of our tests. Real carriers in such a crystal may hop as small polarons, which are left out.", "The remaining notes are on the crystal's structure and ground state.", "In our tests on oxides of divalent Mn or Ni, the gap in r²SCAN with a U was mostly too narrow, by up to 1.8 eV.", "r²SCAN+U+rVV10 can choose the wrong magnetic order, or give one to a crystal that really has none."], "caution": "Some of these results are doubtful; see the notes after them.", "structure": {"cell": {"a": 17.078, "b": 6.262, "c": 11.387, "beta": 114.94}, "sites": [["Na", "8f", 0.0882, 0.178, 0.0984], ["Mn", "8f", 0.1852, 0.3951, 0.8632], ["H", "8f", 0.0758, 0.2384, 0.528], ["H", "8f", 0.0943, 0.163, 0.4132], ["C", "8f", 0.0007, 0.3653, 0.8186], ["S", "8f", 0.2417, 0.1295, 0.3588], ["O", "8f", 0.0574, 0.1339, 0.4579], ["O", "8f", 0.0714, 0.3622, 0.676], ["O", "8f", 0.0732, 0.3647, 0.9131], ["O", "8f", 0.159, 0.2588, 0.3328], ["O", "8f", 0.227, 0.9482, 0.7237], ["O", "8f", 0.2309, 0.074, 0.9286]], "relaxed_in": "r²SCAN+U+rVV10 (U = 1.7 eV on Mn)", "starting_structure": "a measured one from the Crystallography Open Database"}, "values": {"electron_mass_mₑ": 24, "electron_masses_by_direction_mₑ": {"along c": 10, "along b": 40, "normal to the bc plane": "over 50"}, "electron_density_of_states_mass_mₑ": 13, "effective_density_of_conduction_states_at_300_K_per_cm3": 1.2e+21, "distance_to_the_next_conduction_band_of_its_spin_eV": 0.0, "hole_mass_mₑ": 23, "hole_masses_by_direction_mₑ": {"along b": 14, "along c": 19, "normal to the bc plane": "over 50"}, "hole_density_of_states_mass_mₑ": 11, "effective_density_of_valence_states_at_300_K_per_cm3": 9.4e+20, "distance_to_the_next_valence_band_of_its_spin_eV": 0.0}, "ground_state": {"method": "r²SCAN+U+rVV10", "program": "dft", "energy_above_hull_meV_per_atom": 94, "magnetic_order": "antiferromagnetic"}, "notes_on_the_results": {"notes": ["Electrons: 10.4 mₑ along c, 39.6 along b and over 450 normal to the bc plane, with a harmonic mean of 24.2. Their density-of-states mass, with all bands and valleys, is 13.4 mₑ. At the edge's own wavevector, the next band of its spin lies 0.08 eV higher. Among the states within 0.1 eV of the edge, that vertical distance falls to zero.", "Holes: 13.9 mₑ along b, 18.7 along c and 200 normal to the bc plane, with a harmonic mean of 23.0. Their density-of-states mass, with all bands and valleys, is 11.2 mₑ. At the edge's own wavevector, the next band of its spin lies 0.08 eV lower. Among the states within 0.1 eV of the edge, that vertical distance falls to zero.", "The magnetic cell is twice as large as the crystal's primitive cell. That folds the bands, so the next band can be the same one, brought from another wavevector."], "on_the_method": {"known_error": "We have no test on magnets or on bands as narrow as its electrons' and holes', whose masses depend strongly on the functional and the U, and whose real carriers often hop as small polarons."}}, "run_times": {"this_property": ["r²SCAN+U+rVV10 single point with band energies, 7 runs (96 atoms, 36 k-points, spin-polarised): from 61 s (bands at 2 k-points) to 7.1 min (bands at 160 k-points) on 16 vCPUs (AMD EPYC), summing to 37 min.", "BoltzTraP2, band interpolation and Boltzmann transport (96 atoms, 22 bands, 142 irreducible k-points): 4 s on 4 vCPUs (AMD EPYC).", "Together these used 10 vCPU-hours."]}}